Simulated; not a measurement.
{"formula": "La2Ni3Si2", "space_group": "C2/m", "property": "orbital make-up of the electronic states", "method": {"name": "r²SCAN, with Löwdin's projections of the states", "program": "our DFT code", "known_error": "In our tests on 61 crystals, our DFT code and VASP agreed within 0.05 eV on a centre and 1 point on a share nine times in ten, but another choice of orbitals often changes a share by 10 to 60% of itself, and typically moves a centre by 0.1 eV, or by 0.3 for an early metal's d and 0.7 for a metal's p."}, "notes": ["Our DFT code projects the states on free atoms' orbitals, made orthogonal by Löwdin's method, and our own script averages over energy, so counts and shares are approximate.", "A shell's centre is the mean energy of the middle 80% of its filled states, over all its element's atoms, and its marks are the means around their 10% and 90% points. Its count includes its share of the bonds, so a formally empty shell has one too.", "Energies are from the Fermi level, and states are counted down to −12 eV, or −17 for La 5d and Si 3p. A shell may have gaps between its marks, so its centre is a mean and needn't be a level. Weight in a distant band can pull a mark far out, and the centre too.", "Densities of states are of both spins, and are converged to about 5%, except beside narrow peaks and in dips. Those at the Fermi level are averaged over about 0.1 eV, so beside a steep edge they take in its tail.", "The rest of the states lies in shells that aren't named, such as most elements' outer s, or in no orbital, as between the atoms. Most metals' empty p shells aren't projected on, so their neighbours' counts and shares take in part of that weight.", "The d shell of La is wide enough to take in part of the neighbours' states, so its weight in the filled states and at the Fermi level can be too high.", "The f shell of La is empty in the free atom, so its count is mixed in from other states, and its weight in the filled states and at the Fermi level depends much on the projection."], "structure": {"cell": {"a": 11.115, "b": 3.751, "c": 6.939, "beta": 120.29}, "sites": [["La", "4i", 0.3698, 0, 0.2473], ["Ni", "2a", 0, 0, 0], ["Ni", "4i", 0.1594, 0, 0.4208], ["Si", "4i", 0.3623, 0, 0.7831]], "relaxed_in": "r²SCAN", "starting_structure": "a calculated one from the Alexandria database"}, "values": {"filled_shells": {"La 5d": {"electrons_per_atom": 2.4, "centre_eV": -2.08, "lower_mark_eV": -6.7, "upper_mark_eV": -0.3}, "La 4f": {"electrons_per_atom": 0.2, "centre_eV": -1.61, "lower_mark_eV": -4.4, "upper_mark_eV": -0.2}, "Ni 3d": {"electrons_per_atom": 8.9, "centre_eV": -1.99, "lower_mark_eV": -3.5, "upper_mark_eV": -0.9}, "Si 3p": {"electrons_per_atom": 3.0, "centre_eV": -3.29, "lower_mark_eV": -5.9, "upper_mark_eV": -0.7}}, "states_at_the_fermi_level_per_eV_per_atom": 0.65, "mean_states_per_eV_per_atom_in_ranges_from_the_fermi_level": {"−1.5 to 0 eV": 1.17, "−0.3 to 0 eV": 0.7, "0 to 0.3 eV": 0.69, "0 to 1.5 eV": 0.57}, "shares_at_the_fermi_level_percent": {"La 5d": 38, "Ni 3d": 31, "Si 3p": 16, "La 4f": 4, "the rest": 11}, "states_at_the_fermi_level_per_eV_per_atom_of_its_element": {"La 5d": 0.86, "La 4f": 0.086, "Ni 3d": 0.47, "Si 3p": 0.36}}, "ground_state": {"method": "r²SCAN", "program": "our DFT code", "energy_above_hull_meV_per_atom": 104, "magnetic_order": "none"}, "notes_on_the_results": {"notes": ["Within 1.5 eV of the Fermi level the density of states, per eV and atom and averaged over about 0.1 eV, is highest (2.20) at −1.30 eV. It stays above half of that from −2.73 to −0.98 eV, which reaches beyond those 1.5 eV. Within 1.5 eV of the Fermi level it is lowest (0.45) at +0.70 eV.", "The remaining notes are on the crystal's structure and ground state.", "The crystal lies 104 meV per atom above another structure of this formula, a measured one (COD 7245811) in space group P2_1/c."]}, "run_times": {"this_property": ["Our DFT code, r²SCAN single point with density of states (7 atoms, 11×11×11 k-mesh, 20×20×20 k-mesh for the density of states): 78 s on 16 vCPUs (Intel Xeon)."]}}